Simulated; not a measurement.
{"formula": "Ga2TeSe4", "space_group": "I4/m", "property": "self-trapping of a carrier as a small polaron", "of": {"carrier": "hole"}, "method": {"name": "r²SCAN+rVV10 supercell at one k-point, searched from several distortions in PBEsol, with the carrier's self-interaction avoided by taking its energy from an orbital of the distorted, neutral cell and its forces from a run with a twentieth of it, and corrected for the cell's size", "program": "VASP 6.6.1, with our DFT code for the permittivities, and pydefect 0.10.1 for the correction", "known_error": "In 34 cases in oxides and halides, of which only three were free holes, it agreed with measurement on whether a carrier traps itself."}, "notes": ["A starting distortion around a single atom was calculated for Te and Se, and for no other element.", "The values leave out spin–orbit coupling.", "The remaining notes are on the crystal's structure and ground state.", "The gap in r²SCAN+rVV10 is typically 20 to 30% too narrow, by our tests."], "values": {"trapping_energy_eV": 0.0}, "structure": {"cell": {"a": 7.509, "c": 6.402}, "sites": [["Ga", "4d", 0, 0.5, 0.25], ["Te", "2a", 0, 0, 0], ["Se", "8h", 0.1769, 0.3329, 0]], "relaxed_in": "r²SCAN+rVV10", "starting_structure": "a calculated one, made by putting other elements into a structure from the Materials Project or the Crystallography Open Database and relaxing it with the learned potential PET-OMat"}, "ground_state": {"method": "r²SCAN+rVV10", "program": "our DFT code", "energy_above_hull_meV_per_atom": 0, "magnetic_order": "none"}, "notes_on_the_results": {"notes": ["The supercell has 56 atoms, and its images lie 12.4 Å apart. In that cell, at one mean-value k-point, away from Γ, VASP relaxed three starting distortions with PBEsol, and then with r²SCAN+rVV10 the lowest that stayed localised. In r²SCAN+rVV10, at that k-point, the undistorted cell's highest filled orbital is 67% on Te, 24% on Se and 9% on Ga, counting only what lies within spheres about the atoms. The hole's level is the energy of the highest filled orbital of the distorted, neutral cell.", "A localised hole is only metastable, and costs 0.03 eV more than a free one at the valence-band top. So the trapping energy is given as 0, though that cost is within this method's error. Its level lies 0.45 eV above that edge, and the distortion costs 0.48 eV.", "43% of its orbital is on one Te, with 33% in all on four Se nearby. The Te's 4 bonds to Se, of 2.83 Å, shorten by 0.02 Å. The Te moves 0.39 Å relative to those neighbours.", "These energies already include pydefect's correction for the cell's small size, mostly for the ions' polarisation beyond it. It lowers the hole's energy by 0.08 eV and deepens its level by 0.18 eV, but those parts depend on the supercell, and only the totals belong to the crystal. The correction uses a high-frequency permittivity of 7.2 to 10.1 by axis, and a static permittivity of 10 to 23 by axis."]}, "run_times": {"this_property": ["Our DFT code, r²SCAN single point, 2 runs (7 atoms): 6 s (45 k-points) and 11 s (6×6×6 k-mesh) on 4 vCPUs (AMD EPYC).", "Our DFT code, r²SCAN single point with band energies, 3 runs (7 atoms, 45 k-points): from 6 s to 9 s (both of those: bands at 45 k-points) on 4 vCPUs (AMD EPYC), summing to 24 s.", "Our DFT code, r²SCAN DFPT Γ-point phonons, permittivity and Born charges with their ground state (7 atoms, 96 k-points, further k-points of its own for the field's response): 39 s on 16 vCPUs (Intel Xeon).", "pydefect, finite-size charge corrections, 4 runs: 3 to 5 s each on 4 vCPUs (AMD EPYC), summing to 17 s."]}}